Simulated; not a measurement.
{"formula": "AgSc(CO3)2", "space_group": "C2/c", "property": "refractive index and optical absorption", "method": {"name": "r²SCAN by independent particles, moved to HSE06's gap, without excitons, local fields, phonons or spin–orbit coupling", "program": "dft", "known_error": "In our tests on 54 crystals with direct gaps over 1.2 eV, it missed the refractive index measured below the gap by 3% on average, while Abbe numbers were about a quarter too high, and absorption near the edge was often only half the measured."}, "notes": ["Coordinates of k are in the reciprocal axes of the conventional cell.", "The remaining notes are on the crystal's structure and ground state.", "r²SCAN puts Cu's and Ag's filled d levels too high, so such a compound's gap is typically 0.8 to 1.5 eV too narrow, and can close."], "caution": "The crystal's structure or ground state is in some doubt; see the notes after the results.", "structure": {"cell": {"a": 9.02, "b": 8.055, "c": 6.825, "beta": 117.05}, "sites": [["Ag", "4e", 0, 0.0725, 0.25], ["Sc", "4e", 0, 0.5793, 0.25], ["C", "8f", 0.2346, 0.357, 0.2672], ["O", "8f", 0.0846, 0.3755, 0.1069], ["O", "8f", 0.1589, 0.2325, 0.7514], ["O", "8f", 0.2388, 0.0584, 0.5602]], "relaxed_in": "r²SCAN", "starting_structure": "a calculated one from the Alexandria database"}, "values": {"refractive_index_at_long_wavelengths": 1.83, "electronic_permittivity": 3.35, "refractive_index_at_589_nm": 1.86, "refractive_index_at_589_nm_by_polarisation": {"along b": 1.82, "at 4° from c": 1.84, "nearly perpendicular to the bc plane": 1.92}, "birefringence_at_long_wavelengths": 0.092, "birefringence_at_589_nm": 0.098, "abbe_number": 41, "onset_of_direct_absorption_at_1_per_μm_eV": 5.18, "onset_above_band_gap_eV": 0.25, "onset_of_direct_absorption_at_10_per_μm_eV": 5.98, "direct_absorption_at_589_nm_per_μm": 0, "efficiency_of_an_ideal_solar_cell_0.5_μm_thick_by_direct_absorption_percent": 0.0}, "ground_state": {"method": "r²SCAN", "program": "dft", "energy_above_hull_meV_per_atom": 34, "magnetic_order": "none"}, "notes_on_the_results": {"notes": ["Every transition is moved up by 1.34 eV, which makes the least direct gap 4.94 eV, as in HSE06. That is also its band gap, to within 0.02 eV.", "The transition across r²SCAN's least direct gap, at the zone-boundary point k = (0, 1, 0), is forbidden or nearly so: its Kane energy 2|p|²/m is under 0.01 eV. The first transition at that point whose mean Kane energy is 1 eV or more lies 2.15 eV higher.", "Some polarisation reaches 1 per μm at 5.09 eV, and at 5.29 eV all of them do, a spread of 0.20 eV. The first polarisation lies along b and the last at 39° from a, 90° apart.", "Up to 12 eV, the mean ε₂, smoothed, has peaks of 0.39 at 5.4 eV, 4.0 at 7.6 eV, 4.2 at 9.0 eV and 3.8 at 10.2 eV.", "The onsets share the error of HSE06's gap. In our tests on crystals other than halides to which it gave 4 to 6 eV, HSE06 missed 14 measured band gaps by 0.4 eV on average, nearly always too narrow, and 28 edges of absorption by as much, either way.", "The remaining notes are on the crystal's structure and ground state.", "The crystal lies 34 meV per atom above another structure of this formula, one from our own calculations in space group R-3."]}, "run_times": {"this_property": ["HSE06 single point with band energies (20 atoms, 3×3×3 k-mesh, bands at 6 k-points): 18 s on 16 vCPUs (AMD EPYC).", "r²SCAN single point with independent-particle optics, 2 runs (20 atoms, 72 k-points): 22 s (1 k-point for the optics, 42 empty bands) and 7.4 min (62 empty bands) on 4 vCPUs (AMD EPYC).", "Together these used 36 vCPU-minutes."]}}